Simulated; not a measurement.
{"formula": "Sc2Co5GeB2", "space_group": "P4/mbm", "property": "a calculation that gave no result", "of": {"calculation": "magnetocrystalline anisotropy", "settings": {"functional": "r2SCAN", "self-consistent": false}}, "method": {"name": "magnetocrystalline anisotropy, for the crystal as relaxed in r²SCAN", "program": "dft"}, "notes": ["The remaining notes are on the crystal's structure and ground state.", "r²SCAN puts the magnetic metals Cr, Fe and Co too low in energy beside many of their compounds, so one that has been made can seem unstable, most of all where that element is among its competing phases."], "caution": "The crystal's structure or ground state is in some doubt; see the notes after the results.", "structure": {"cell": {"a": 8.676, "c": 2.931}, "sites": [["Sc", "4g", 0.1759, 0.6759, 0], ["Co", "2c", 0, 0.5, 0.5], ["Co", "8j", 0.069, 0.2204, 0.5], ["Ge", "2a", 0, 0, 0], ["B", "4g", 0.3795, 0.8795, 0]], "relaxed_in": "r²SCAN", "starting_structure": "a calculated one from the Alexandria database"}, "ground_state": {"method": "r²SCAN", "program": "dft", "energy_above_hull_meV_per_atom": 22, "magnetic_order": "ferromagnetic"}, "notes_on_the_results": {"notes": ["The anisotropy is not settled, since the spins' response to spin–orbit coupling could not be solved.", "The remaining notes are on the crystal's structure and ground state.", "DFT often gives a metal weak moments that the real one lacks, so this one's may not be real."]}, "run_times": {"this_calculation": ["r²SCAN single point with force-theorem magnetic anisotropy, stopped by an error (20 atoms, 162 k-points, spin-polarised): 90 s on 16 vCPUs (Intel Xeon)."]}}